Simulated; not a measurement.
{"formula": "Ag2MgGeS4", "space_group": "I-4", "property": "surface energy and band edges", "of": {"face": "(0 0 1)", "terminations": ["half a plane of AgMg, with 2 S at 1.42 Å beneath it as cut", "half a plane of AgMg, with 2 S at 1.42 Å beneath it as cut"]}, "method": {"name": "r²SCAN on a slab", "program": "dft"}, "notes": ["The cut leaves half of one plane on each side, and a face that ends in a whole plane can have very different values.", "The cut breaks 6.0 Ag–S (2.54 Å) and 6.0 Mg–S (2.44 Å) bonds per nm², for the two new faces together.", "The slab's two sides end in the same planes, but their atoms may lie differently, so its energy and stress are their means, and any pair of numbers has one for each.", "The slab is bare and stoichiometric. A learned potential (PET-OMat) chose its cut and starting positions, from which r²SCAN relaxed it, with its middle held.", "The remaining notes are on the crystal's structure and ground state.", "r²SCAN puts Cu's and Ag's filled d levels too high, so such a compound's gap is typically 0.6 to 1.1 eV too narrow, and can close."], "caution": "Some of these results are doubtful; see the notes after them.", "values": {"mean_surface_energy_J_per_m2": null, "ionisation_energy_eV": null, "electron_affinity_eV": null}, "structure": {"cell": {"a": 5.754, "c": 10.812}, "sites": [["Ag", "2a", 0, 0, 0], ["Ag", "2c", 0, 0.5, 0.25], ["Mg", "2b", 0, 0, 0.5], ["Ge", "2d", 0, 0.5, 0.75], ["S", "8g", 0.217, 0.2689, 0.6314]], "relaxed_in": "r²SCAN", "starting_structure": "a calculated one, made by putting other elements into a structure from the Materials Project or the Crystallography Open Database and relaxing it with the learned potential PET-OMat", "slab": {"atoms": 64, "thickness_A": 21.6, "surface_cell": {"a": 5.75, "b": 11.51, "gamma": 90.0}}}, "ground_state": {"method": "r²SCAN", "program": "dft", "energy_above_hull_meV_per_atom": 3, "magnetic_order": "none"}, "notes_on_the_results": {"notes": ["More than 3.5 Å below the face, neighbouring atoms move 0.5 Å against each other as the slab relaxes, so it may no longer be a piece of this crystal. So its figures are unreliable, and none is given as a value."], "on_the_method": {"known_error": "None applies, since it gives no value."}}, "run_times": {"this_property": ["The learned potential PET-OMat, first guess at the structure, which DFT may not use (8 atoms): 8 s on 4 vCPUs (AMD EPYC).", "The learned potential PET-OMat, screening and relaxations of candidate slabs, 4 runs (at most 128 atoms): from 76 s (1 face) to 6.3 min (14 faces) on 16 vCPUs (AMD EPYC), summing to 10 min.", "r²SCAN single point, 23 runs: from 18 s (8 atoms, 1,024 k-points) to 4.7 min (96 atoms, 28 k-points, cell with vacuum) on 16 vCPUs, summing to 29 min.", "r²SCAN single point, 8 runs: from 10 s (8 atoms, 54 k-points) to 29 s (32 atoms, 4 k-points, cell with vacuum) on 4 vCPUs (AMD EPYC), summing to 2.4 min.", "r²SCAN relaxation in a fixed cell, 6 runs (cell with vacuum): from 30 s (32 atoms, 6 k-points, 6 steps) to 1.9 min (80 atoms, 4 k-points, 12 steps) on 16 vCPUs (AMD EPYC), summing to 5.9 min.", "r²SCAN single point with band energies, 3 runs (cell with vacuum): from 54 s (48 atoms, 9 k-points, bands at 20 k-points) to 1.8 min (80 atoms, 6 k-points, bands at 14 k-points) on 16 vCPUs (AMD EPYC), summing to 4.3 min.", "r²SCAN single point with band energies (8 atoms, 4×4×4 k-mesh, bands at 1 k-point): 7 s on 4 vCPUs (AMD EPYC).", "HSE06 single point with band energies (8 atoms, 4×4×4 k-mesh, bands at 1 k-point): 25 s on 16 vCPUs (AMD EPYC).", "HSE06 single point, 2 runs (4 k-points, cell with vacuum): 9.5 min (32 atoms) and 26 min (48 atoms) on 16 vCPUs (AMD EPYC).", "Together these used 23 vCPU-hours.", "These runs were for 7 cuts of its faces together."]}}